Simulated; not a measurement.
{"formula": "CaMgO2", "space_group": "Pmmn", "property": "orbital make-up of the electronic states", "method": {"name": "r²SCAN, with Löwdin's projections of the states", "program": "our DFT code", "known_error": "In our tests on 61 crystals, our DFT code and VASP agreed within 0.05 eV on a centre and 1 point on a share nine times in ten, but another choice of orbitals often changes a share by 10 to 60% of itself, and typically moves a centre by 0.1 eV, or by 0.3 for an early metal's d and 0.7 for a metal's p."}, "notes": ["Our DFT code projects the states on free atoms' orbitals, made orthogonal by Löwdin's method, and our own script averages over energy, so counts and shares are approximate.", "A shell's centre is the mean energy of the middle 80% of its filled states, over all its element's atoms, and its marks are the means around their 10% and 90% points. Its count includes its share of the bonds, so a formally empty shell has one too.", "What a shell has below the lowest energy that is counted, as in the 2s bands of N, O and F, is left out, so its count can be short.", "Energies are from the valence-band top, and states are counted down to −12 eV. A shell may have gaps between its marks, so its centre is a mean and needn't be a level. Weight in a distant band can pull a mark far out, and the centre too.", "The shares of the highest filled and the lowest empty state are means over any states that are degenerate with them. Those within 0.3 eV can differ, since a flatter band nearby can outweigh that state.", "The rest of the states lies in shells that aren't named, such as most elements' outer s, or in no orbital, as between the atoms. Most metals' empty p shells aren't projected on, so their neighbours' counts and shares take in part of that weight.", "The empty d shell of Ca is projected on for the shares, and not for the counts.", "The d shell of Ca is wide enough to take in part of the neighbours' states, so its weight in the filled states can be too high.", "The remaining notes are on the crystal's structure and ground state.", "The gap in r²SCAN is typically 20 to 30% too narrow, by our tests."], "structure": {"origin_choice": 2, "cell": {"a": 3.148, "b": 4.598, "c": 6.398}, "sites": [["Ca", "2a", 0.25, 0.25, 0.1347], ["Mg", "2a", 0.25, 0.25, 0.6162], ["O", "2b", 0.25, 0.75, 0.147], ["O", "2b", 0.25, 0.75, 0.6022]], "relaxed_in": "r²SCAN", "starting_structure": "a calculated one from the Open Quantum Materials Database"}, "values": {"filled_shells": {"O 2p": {"electrons_per_atom": 5.5, "centre_eV": -1.41, "lower_mark_eV": -2.9, "upper_mark_eV": -0.5}}, "shares_within_0.3_eV_of_the_valence_band_top_percent": {"O 2p": 97, "Ca 3d": 2, "the rest": 2}, "shares_within_0.3_eV_of_the_conduction_band_bottom_percent": {"Ca 3d": 85, "O 2p": 5, "the rest": 10}, "shares_of_the_highest_filled_state_percent": {"O 2p": 98, "the rest": 2}, "shares_of_the_lowest_empty_state_percent": {"Ca 3d": 89, "O 2p": 5, "the rest": 6}}, "ground_state": {"method": "r²SCAN", "program": "our DFT code", "energy_above_hull_meV_per_atom": 95, "magnetic_order": "none"}, "run_times": {"this_property": ["Our DFT code, r²SCAN single point with density of states, 2 runs (8 atoms, 192 k-points, 1,944-point k-mesh for the density of states): 8 to 9 s each on 16 vCPUs (AMD EPYC).", "Of these, the runs added for the analysis of the shells (methods run: r²SCAN) used 2.4 vCPU-minutes.", "Of these, the runs added for the analysis of the band edges (methods run: r²SCAN) used 2.1 vCPU-minutes.", "A calculation may also rest on runs that weren't added for it."]}}